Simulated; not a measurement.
{"formula": "Sc7Co2Te2", "space_group": "Imm2", "property": "plasma frequency and Fermi velocity", "method": {"name": "r²SCAN", "program": "The DFT code and BoltzTraP2 26.3.1", "known_error": "In our tests on 28 metals, its plasma frequencies missed the measured ones by 13% in the median and were mostly too high, most of all in the magnets Fe and FeSn, at 1.7 and 2.6 times the measured."}, "notes": ["BoltzTraP2 interpolated the bands from 1060 irreducible k-points. The sums over the Fermi surface are at 300 K, without spin–orbit coupling. The plasma frequency is Drude's, unscreened. All electrons are taken to have one mean free path λ, which isn't calculated. Correlations that make electrons heavier are left out.", "These are the figures of the magnetic order that is given, and can change much with that order."], "caution": "The crystal's structure or ground state is in some doubt; see the notes after the results.", "structure": {"cell": {"a": 3.646, "b": 14.533, "c": 8.848}, "sites": [["Sc", "2a", 0, 0, 0], ["Sc", "4d", 0, 0.1361, 0.417], ["Sc", "4d", 0, 0.3134, 0.6262], ["Sc", "4d", 0, 0.3501, 0.2702], ["Co", "4d", 0, 0.2369, 0.9354], ["Te", "2a", 0, 0, 0.6654], ["Te", "2b", 0, 0.5, 0.7638]], "relaxed_in": "r²SCAN", "starting_structure": "a calculated one, made by putting other elements into a structure from the Materials Project or the Crystallography Open Database and relaxing it with the learned potential PET-OMat"}, "values": {"plasma_frequency_eV": 1.18, "rms_fermi_velocity_1e5_m_per_s": 1.36, "resistivity_times_mean_free_path_1e-16_ohm_m2": 53.0, "lowest_plasma_frequency_eV": 0.42, "highest_plasma_frequency_eV": 1.9, "resistivity_times_mean_free_path_along_best_axis_1e-16_ohm_m2": 21.2, "resistivity_times_mean_free_path_along_worst_axis_1e-16_ohm_m2": 313}, "ground_state": {"method": "r²SCAN", "program": "dft", "energy_above_hull_meV_per_atom": 30, "magnetic_order": "antiferromagnetic"}, "notes_on_the_results": {"notes": ["The plasma frequency is 1.90 eV along a, 0.61 along c and 0.42 along b, with a root mean square of 1.18. On their own k-mesh, these sums have 0.61 states per eV and atom at the Fermi level.", "The resistivity times λ is 21.2 × 10⁻¹⁶ Ω m² along a, 164 along c and 313 along b, with a harmonic mean of 53.0.", "The remaining notes are on the crystal's structure and ground state.", "DFT often gives a metal weak moments that the real one lacks, so this one's may not be real.", "In its magnetic order, a distortion shifts atoms by up to 0.02 Å, which is averaged out in the structure that is given."]}, "run_times": {"this_property": ["r²SCAN single point with band energies, 9 runs (22 atoms, 270 k-points, spin-polarised): from 5.1 min (bands at 64 k-points) to 9.9 min (bands at 320 k-points) on 16 vCPUs (AMD EPYC), summing to 73 min.", "BoltzTraP2, band interpolation and Boltzmann transport, 4 runs (22 atoms): from 3 s (28 bands, 64 irreducible k-points) to 9 s (30 bands, 1,060 irreducible k-points) on 4 vCPUs (AMD EPYC), summing to 20 s.", "Together these used 20 vCPU-hours."]}}